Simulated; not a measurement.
{"formula": "Ag2Au7Zn2", "space_group": "P-1", "property": "electric field gradients and quadrupole couplings", "method": {"name": "r²SCAN", "program": "dft", "known_error": "These runs use's own PAW data, which differ from the ground state's."}, "notes": ["The gradients are for atoms at rest. Vzz is the tensor's principal value of largest size. A coupling is the size of eQVzz/h, for the isotope's tabulated quadrupole moment Q (Stone, IAEA, INDC(NDS)-0833, 2021). A site's number counts its element's sites in the structure's order.", "Spin–orbit coupling is left out, which can move the gradients at and beside Au. In our tests it moved some heavy elements' by next to nothing, and Bi's in Bi₂Se₃ by over half."], "caution": "Some of these results are doubtful; see the notes after them.", "values": {"sites": {"Ag": {"Vzz_1e21_V_per_m2": -3.47, "asymmetry": 0.88}, "Au1": {"Vzz_1e21_V_per_m2": 15.0, "asymmetry": 0.63, "Vzz_axis": "at 62° to its shortest bond (to Ag)", "isotope": "197Au", "quadrupole_coupling_size_MHz": 198, "highest_NQR_line_MHz": 105}, "Au2": {"Vzz_1e21_V_per_m2": -11.4, "asymmetry": 0.61, "Vzz_axis": "towards a neighbouring Au", "isotope": "197Au", "quadrupole_coupling_size_MHz": 151, "highest_NQR_line_MHz": 80.0}, "Au3": {"Vzz_1e21_V_per_m2": 16.5, "asymmetry": 0.36, "Vzz_axis": "at 37° to its shortest bond (to Zn)", "isotope": "197Au", "quadrupole_coupling_size_MHz": 218, "highest_NQR_line_MHz": 112}, "Au4": {"Vzz_1e21_V_per_m2": -9.86, "asymmetry": 0.85, "Vzz_axis": "at 53° to its shortest bond (to Zn)", "isotope": "197Au", "quadrupole_coupling_size_MHz": 130, "highest_NQR_line_MHz": 72.7}, "Zn": {"Vzz_1e21_V_per_m2": 4.73, "asymmetry": 0.92, "isotope": "67Zn", "quadrupole_coupling_size_MHz": 13.9, "highest_NQR_line_MHz": 3.74}}}, "structure": {"cell": {"a": 5.219, "b": 5.557, "c": 7.347, "alpha": 110.06, "beta": 101.03, "gamma": 98.86}, "sites": [["Ag", "2i", 0.297, 0.0536, 0.3813], ["Au", "1a", 0, 0, 0], ["Au", "2i", 0.1734, 0.7668, 0.6429], ["Au", "2i", 0.3159, 0.5114, 0.2861], ["Au", "2i", 0.4605, 0.7611, 0.0261], ["Zn", "2i", 0.1525, 0.3252, 0.7308]], "relaxed_in": "r²SCAN", "starting_structure": "a calculated one from the Alexandria database"}, "ground_state": {"method": "r²SCAN", "program": "dft", "energy_above_hull_meV_per_atom": 57, "magnetic_order": "none"}, "notes_on_the_results": {"notes": ["At Au2, a coarser mesh of k-points changes the gradient by 6%.", "At Au4, a coarser mesh of k-points changes the gradient by 6%.", "By Löwdin's projections in the DFT code, Au1's d orbitals hold 9.80 electrons, and dxy + dx²−y² − (dxz + dyz)/2 − dz² is −0.03, with z along the axis of Vzz; Au2's d orbitals hold 9.79 electrons, and dxy + dx²−y² − (dxz + dyz)/2 − dz² is +0.02, with z along the axis of Vzz; Au3's d orbitals hold 9.80 electrons, and dxy + dx²−y² − (dxz + dyz)/2 − dz² is −0.02, with z along the axis of Vzz. These counts move charge from anions to cations, so they compare only between sites with like neighbours, and to about 0.03 electron. A positive imbalance makes Vzz more positive, but uneven p orbitals, which aren't counted, often outweigh it.", "The gradient at Au1, Au2, Au3 and Au4 is less sure than the known error says. Those of linear gold(I) were 11 to 38% too small, and those of square-planar gold(III) up to 1.9 mm/s off, most of all where the measured one is near zero.", "At Ag and Zn, a coarser mesh of k-points may change the gradient by up to a quarter, or by 0.04 × 10²¹ V/m² where it is small.", "Where the asymmetry is near 1, Vzz's sign and axis say little."]}, "run_times": {"this_property": ["r²SCAN single point with electric field gradients (11 atoms, 1,056 k-points): 38 s on 16 vCPUs (Intel Xeon).", "r²SCAN single point with electric field gradients on a coarser k-mesh as a check (11 atoms, 540 k-points): 46 s on 16 vCPUs (Intel Xeon).", "r²SCAN single point (11 atoms, 480 k-points): 52 s on 16 vCPUs (Intel Xeon).", "Together these used 36 vCPU-minutes."]}}